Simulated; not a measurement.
{"formula": "SrAg2Al10", "space_group": "Fmmm", "property": "plasma frequency and Fermi velocity", "method": {"name": "r²SCAN", "program": "The DFT code and BoltzTraP2 26.3.1", "known_error": "In our tests on 28 metals, its plasma frequencies missed the measured ones by 13% in the median and were mostly too high, most of all in the magnets Fe and FeSn, at 1.7 and 2.6 times the measured."}, "notes": ["BoltzTraP2 interpolated the bands from 2835 irreducible k-points. The sums over the Fermi surface are at 300 K, without spin–orbit coupling. The plasma frequency is Drude's, unscreened. All electrons are taken to have one mean free path λ, which isn't calculated. Correlations that make electrons heavier are left out."], "values": {"plasma_frequency_eV": 6.14, "rms_fermi_velocity_1e5_m_per_s": 8.8, "resistivity_times_mean_free_path_1e-16_ohm_m2": 12.3, "lowest_plasma_frequency_eV": 4.93, "highest_plasma_frequency_eV": 7.29, "resistivity_times_mean_free_path_along_best_axis_1e-16_ohm_m2": 9.16, "resistivity_times_mean_free_path_along_worst_axis_1e-16_ohm_m2": 17.9}, "structure": {"cell": {"a": 5.392, "b": 12.957, "c": 13.516}, "sites": [["Sr", "4a", 0, 0, 0], ["Ag", "8d", 0.25, 0, 0.25], ["Al", "8e", 0.25, 0.25, 0], ["Al", "16m", 0, 0.1131, 0.3858], ["Al", "16m", 0, 0.1803, 0.177]], "relaxed_in": "r²SCAN", "starting_structure": "a calculated one from the Alexandria database"}, "ground_state": {"method": "r²SCAN", "program": "dft", "energy_above_hull_meV_per_atom": 63, "magnetic_order": "none"}, "notes_on_the_results": {"notes": ["The plasma frequency is 7.29 eV along c, 5.97 along a and 4.93 along b, with a root mean square of 6.14. On their own k-mesh, these sums have 0.34 states per eV and atom at the Fermi level.", "The resistivity times λ is 9.16 × 10⁻¹⁶ Ω m² along c, 12.8 along a and 17.9 along b, with a harmonic mean of 12.3."]}, "run_times": {"this_property": ["r²SCAN single point with band energies, 10 runs (13 atoms, 180 k-points): from 7 s (bands at 69 k-points) to 29 s (bands at 1,418 k-points) on 16 vCPUs (AMD EPYC), summing to 2.7 min.", "BoltzTraP2, band interpolation and Boltzmann transport, 5 runs (13 atoms): from 7 s (7 bands, 69 irreducible k-points) to 50 s (8 bands, 2,835 irreducible k-points) on 4 vCPUs (Intel Xeon), summing to 94 s.", "Together these used 50 vCPU-minutes."]}}